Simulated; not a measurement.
{"what": "The least recoil energy that knocks F off a surface, as in sputtering and in the ion step of plasma atomic layer etching", "surface": "fluorinated bixbyite In₂O₃(111), with 3.4 bridging F per nm²", "kick": "It's given to the F atom, along the outward normal.", "series": "Other records change the material, its ending, the modifier, its coverage, the kicked atoms or the angle.", "method": "Born–Oppenheimer molecular dynamics in plane-wave PAW DFT, with r²SCAN in VASP, a cutoff of 400 eV and no dipole correction. It has Γ alone, Gaussian smearing of 0.08 eV, whose free energy it follows, and the PAW files F, In_d and O.", "search": "The kicked atoms are given one common velocity, and the rest start still, at 0 K. Velocity Verlet moves them on VASP's forces, with no thermostat and a time step that keeps each move under about 0.1 Å. As bonds stretch, the electrons are solved again from spin-polarised starts, and a lower state is taken. A trial near the threshold then goes back to about where that state became the lower. The energy that it still gains is added to the outward motion of the kicked atoms and their ligands. A trial ends once the leading atom has turned back, or has come clear, with whatever it carries, by 2.5 Å more than the covalent radii's sum and at least 4 Å, or by 0.8 Å less once it's over the whole slab and pulled by under 0.2 eV/Å. One that does neither in 1.6 ps or 700 steps, or that nears the slab's next image, counts as not leaving. One that is clear counts as leaving if it has energy to spare. That is its kinetic energy along the normal, less the binding that remains and the numerical drift of the total energy, of which a hot molecule, or one with atoms that weren't kicked, is charged only its rise's share. The binding comes from the slab and the fragment calculated apart, each neutral and as it stands. Kicks are tried until one that takes it off and one that doesn't lie within 6%. That assumes that a stronger kick never does less, which can fail where the atom runs into others or can take them with it. Where that seemed likely, a weaker kick was tried too.", "limits": "This is one site and one direction, and counts only the first flight. What leaves is taken to be neutral, and the electrons stay in their lowest state that was found. Their total spin is free to change, which a real flight may be too quick for, and would then cost more. There are no vibrations, which would spread the threshold, and no spin–orbit coupling, which would lower it for a heavy open-shell atom. It isn't the ion energy at which sputtering begins, since an ion passes on only part of its energy, and that has to be turned outwards.", "check_against_measurements": "Three thresholds in r²SCAN were checked against electron-beam damage. A threshold's largest part is the energy to free an atom, which was checked by 24 elements' cohesive energies, without zero-point or spin–orbit terms. In r²SCAN those are a mean of 0.36 eV (6%) off, and the differences between elements 0.51 eV (25%), of which 94% have the right sign. The three thresholds meet the marks that were set beforehand, and those differences miss theirs, of 20%. Neither check has a surface of this sort, so it's unchecked.", "slab": "In₄₈F₁₂O₆₆, over 178 Å². The slab was cut from the bulk crystal, with 3 trilayers, of which the lowest is held. Some of the top layer's O were each exchanged for two F, at places that were sought with the learned potential PET-MAD and ranked in r²SCAN+rVV10. Its back has the same ending, which is held too. Its lattice is r²SCAN+rVV10's, from our DFT code. Its free atoms were relaxed in r²SCAN in VASP, to a largest force of 0.04 eV/Å.", "threshold_in_r²SCAN": {"eV": 5.95, "between_eV": [5.911, 6.236], "found": "where the spare energy vanishes, by interpolation", "the_F_leaves_just_above_it_as": "F", "ratio_to_the_frozen_removal_energy": 1.03}, "the_kicked_atoms": {"about": "In r²SCAN, before the kick. Bonds are judged by distance, up to 1.25 times the covalent radii's sum, but none is counted between a compound's cations, and only one for an H on a non-metal. Bader's charges scatter by about 0.1 e between like atoms.", "kicked_mass_Da": 19.0, "depth_of_the_F_under_the_highest_atom_Å": 0.32, "bonds_to_the_rest_Å": {"F–In": [2.22, 2.29, 2.46]}, "Bader_charges_e": {"the_kicked_F": -0.78, "mean_of_the_atoms_that_hold_it": {"In": 1.97}}, "the_slab's_gap_on_these_k_points_eV": 1.75}, "frozen_removal_energy": {"about": "The energy to take the kicked atoms far away with every atom frozen, theirs and the slab's, as single points on the r²SCAN structure. The slab and the free atoms are each neutral, and each the lowest that a few starting spins led to. The other methods start from r²SCAN's electronic states, and only rVV10 has long-range dispersion. Nothing relaxes, so it's more than a desorption energy.", "eV": {"r²SCAN": 5.76, "r²SCAN+rVV10": 5.83, "PBEsol": 5.62, "RPBE": 5.11, "HSE06": 5.58}, "the_methods": "agree that it costs energy", "spread_eV": 0.72, "spread_%_of_r²SCAN's": 12.5, "moments_in_r²SCAN_μB": {"free F": 1, "the slab that is left": 0.99}}, "trials_in_r²SCAN": [{"kick_eV": 5.911, "outcome": "F comes clear, but would fall back", "after_fs": 75, "steps_calculated": 40, "highest_rise_Å": 3.33, "kinetic_energy_along_the_normal_eV": 0.67, "binding_that_remains_eV": 0.72, "spare_eV": -0.04, "gained_by_changes_of_spin_state_eV": 0.04, "drift_of_the_total_energy_%_of_the_kick": -0.2}, {"kick_eV": 6.236, "outcome": "F leaves", "after_fs": 66, "steps_calculated": 41, "highest_rise_Å": 3.28, "kinetic_energy_along_the_normal_eV": 1.02, "binding_that_remains_eV": 0.75, "spare_eV": 0.28, "gained_by_changes_of_spin_state_eV": 0.02, "drift_of_the_total_energy_%_of_the_kick": -0.1}, {"kick_eV": 8.371, "outcome": "F leaves", "after_fs": 45, "steps_calculated": 40, "highest_rise_Å": 3.21, "kinetic_energy_along_the_normal_eV": 3.19, "binding_that_remains_eV": 0.76, "spare_eV": 2.42, "gained_by_changes_of_spin_state_eV": 0.02, "drift_of_the_total_energy_%_of_the_kick": 0.0}], "the_slowest_flight_that_left": {"about": "In r²SCAN, after the kick of 6.236 eV. The rise, the kinetic energy and the pull are along the normal, for the centre of mass of the kicked atoms with any ligands that hung on them, less any that have broken away. Their moment is that within the PAW spheres, which hold only part of it.", "columns": ["fs", "rise_Å", "kinetic_energy_eV", "the_cell's_potential_energy_eV", "pull_back_eV_per_Å", "moment_μB"], "rows": [[6.89, 0.54, 5.54, 0.69, 2.26, 0.0], [14.51, 1.07, 4.15, 2.04, 2.7, 0.0], [21.87, 1.51, 3.02, 3.11, 2.34, 0.0], [32.48, 2.04, 1.98, 4.09, 1.55, 0.0], [45.39, 2.57, 1.4, 4.65, 0.82, 0.39], [57.8, 3.01, 1.12, 4.87, 0.47, 0.44]], "hardest_pull_eV_per_Å": 2.74, "at_a_rise_of_Å": 0.98, "as_F_comes_clear": {"angle_from_the_normal_deg": 9, "kinetic_energy_of_its_sideways_motion_eV": 0.03, "kinetic_energy_of_the_slab_eV": 0.28, "largest_move_of_an_atom_of_the_slab_Å": 0.28}}, "least_energy_of_a_particle_that_could_give_the_kick": {"about": "By the kinematics of one elastic head-on collision, from the r²SCAN threshold. They hold only for one direct hit from behind the atom, as by an electron that has crossed a thin foil, and aren't thresholds for a plasma's ions.", "an_ion_eV": {"He": 10.4, "Ne": 5.96, "Ar": 6.81, "Kr": 9.87, "Xe": 13.5}, "an_electron_keV": 49.2}, "tests_of_the_method": {"The frozen removal energy in r²SCAN on a shifted 2×2 mesh": {"eV": 5.94, "difference_eV": 0.17, "difference_%": 3.0}}, "structure": {"about": "In Å, with atoms counted from 0.", "cell": [[14.324, 0.0, 0.0], [-7.162, 12.405, 0.0], [0.0, 0.0, 22.6]], "symbols": ["F", "F", "F", "F", "F", "F", "O", "O", "O", "O", "O", "O", "O", "O", "O", "In", "In", "In", "In", "In", "In", "In", "In", "In", "In", "In", "In", "In", "In", "In", "In", "O", "O", "O", "O", "O", "O", "O", "O", "O", "O", "O", "O", "O", "O", "O", "O", "O", "O", "O", "O", "O", "O", "O", "O", "In", "In", "In", "In", "In", "In", "In", "In", "In", "In", "In", "In", "In", "In", "In", "In", "O", "O", "O", "O", "O", "O", "O", "O", "O", "O", "O", "O", "O", "O", "O", "O", "O", "O", "O", "O", "O", "O", "O", "O", "In", "In", "In", "In", "In", "In", "In", "In", "In", "In", "In", "In", "In", "In", "In", "In", "O", "O", "O", "O", "O", "O", "O", "O", "O", "F", "F", "F", "F", "F", "F"], "positions": [[5.206, 8.733, 2.0], [12.12, 3.526, 2.0], [4.151, 0.143, 2.001], [1.662, 9.144, 2.285], [-1.592, 9.274, 2.285], [-0.077, 6.39, 2.285], [0.23, 12.391, 2.653], [3.451, 6.006, 2.653], [-3.689, 6.41, 2.653], [7.274, 6.145, 2.839], [8.844, 3.03, 2.839], [5.36, 3.228, 2.839], [8.93, 9.038, 2.889], [10.521, 0.148, 2.889], [2.026, 3.216, 2.889], [3.485, 8.084, 3.189], [-1.586, 11.382, 3.19], [-1.907, 5.341, 3.19], [5.366, 5.315, 3.258], [9.079, 5.097, 3.258], [7.034, 1.99, 3.258], [10.812, 2.217, 3.339], [6.994, 8.256, 3.339], [3.672, 1.93, 3.34], [-0.003, 8.269, 3.432], [1.789, 11.287, 3.535], [1.715, 5.209, 3.535], [-3.512, 8.311, 3.536], [-5.401, 10.977, 3.654], [5.042, 11.591, 3.654], [0.352, 2.24, 3.654], [12.827, 1.309, 3.797], [6.772, 10.455, 3.797], [1.878, 0.639, 3.798], [3.502, 10.012, 4.106], [-3.265, 10.432, 4.107], [-0.246, 4.362, 4.107], [5.2, 7.438, 4.201], [5.278, 0.785, 4.202], [11.001, 4.179, 4.202], [1.661, 7.307, 4.317], [-0.001, 10.191, 4.318], [-1.668, 7.31, 4.318], [7.315, 2.242, 5.343], [5.44, 4.944, 5.343], [8.718, 5.217, 5.343], [10.549, 1.846, 5.556], [3.481, 2.341, 5.555], [7.445, 8.213, 5.557], [1.931, 4.874, 5.725], [-3.91, 8.291, 5.726], [1.971, 11.643, 5.726], [0.288, 2.02, 5.845], [5.263, 11.647, 5.846], [-5.562, 11.14, 5.845], [10.494, 4.055, 6.22], [5.423, 1.284, 6.221], [5.559, 7.062, 6.22], [6.885, 10.179, 6.18], [2.06, 0.874, 6.178], [12.531, 1.349, 6.181], [7.156, 4.134, 6.396], [-0.005, 4.139, 6.332], [3.574, 10.332, 6.331], [-3.58, 10.335, 6.331], [3.82, 4.212, 6.503], [8.756, 1.206, 6.505], [8.897, 6.981, 6.505], [1.785, 6.924, 6.49], [0.271, 10.49, 6.49], [-2.061, 7.394, 6.49], [1.89, 9.024, 6.821], [-0.294, 6.254, 6.819], [-1.603, 9.532, 6.819], [-3.259, 12.371, 6.962], [5.179, 9.038, 6.965], [-1.929, 3.397, 6.964], [3.76, 6.425, 7.159], [10.843, 5.932, 7.16], [6.876, 0.046, 7.16], [5.596, 3.034, 7.418], [8.889, 3.331, 7.416], [6.988, 6.034, 7.418], [1.663, 0.974, 8.331], [7.171, 10.476, 8.333], [12.649, 0.957, 8.335], [3.332, 4.08, 8.514], [9.026, 7.476, 8.515], [9.12, 0.849, 8.516], [0.252, 3.928, 8.559], [-3.889, 10.218, 8.56], [3.631, 10.661, 8.559], [-1.872, 7.63, 8.867], [0.38, 10.211, 8.868], [1.489, 6.97, 8.869], [-0.351, 6.034, 9.022], [2.11, 9.087, 9.025], [-1.764, 9.691, 9.021], [-3.663, 12.354, 9.148], [-1.71, 3.058, 9.149], [5.367, 9.398, 9.15], [0.0, 0.0, 9.198], [10.649, 6.344, 9.374], [7.328, 0.008, 9.374], [3.503, 6.053, 9.375], [7.277, 6.283, 9.511], [5.237, 3.161, 9.512], [8.961, 2.958, 9.51], [1.893, 2.926, 9.5], [8.748, 9.3, 9.498], [10.84, 0.178, 9.499], [-2.017, 5.056, 9.812], [3.792, 8.132, 9.814], [-1.778, 11.624, 9.811], [8.964, 5.052, 9.93], [5.462, 5.238, 9.932], [7.052, 2.115, 9.931], [10.893, 2.252, 10.071], [3.662, 1.842, 10.071], [6.925, 8.309, 10.072], [0.058, 1.88, 10.384], [5.51, 11.503, 10.381], [-5.558, 11.425, 10.381], [-4.126, 8.145, 10.701], [2.173, 4.757, 10.702], [1.957, 11.904, 10.701]], "held_atoms": [0, 1, 2, 3, 4, 5, 6, 7, 8, 9, 10, 11, 12, 13, 14, 15, 16, 17, 18, 19, 20, 21, 22, 23, 24, 25, 26, 27, 28, 29, 30, 31, 32, 33, 34, 35, 36, 37, 38, 39, 40, 41, 42], "kicked_atoms": [120], "direction_of_the_kick": [0, 0, 1], "moves_of_over_0.2_Å_by_the_end_of_the_trial_at_6.236_eV": {"O 89": [-0.05, -0.15, 0.23], "F 120": [0.25, -0.04, 3.27]}}, "run_times": ["r²SCAN relaxation in VASP (126 atoms): 1,113 s on 32 vCPUs (AMD EPYC).", "single point in VASP (r²SCAN), 7 runs (125 to 126 atoms): 167 to 3,068 s each on 32 vCPUs (AMD EPYC).", "single points of a free atom or molecule in VASP, in several spin states (r²SCAN) (1 atoms): 45 s on 16 vCPUs (AMD EPYC).", "a leg of a r²SCAN trajectory in VASP, 10 runs (126 atoms): 2,765 to 8,466 s each on 32 vCPUs (AMD EPYC, Intel Xeon).", "single points in VASP (r²SCAN, r²SCAN+rVV10, PBEsol, RPBE), 2 runs (125 to 126 atoms): 310 to 1,159 s each on 32 vCPUs (AMD EPYC).", "single points of a free atom or molecule in VASP, in several spin states (r²SCAN, r²SCAN+rVV10, PBEsol, RPBE) (1 atoms): 59 s on 16 vCPUs (AMD EPYC).", "r²SCAN single point in VASP, with Bader's charges by critic2 (126 atoms): 297 s on 32 vCPUs (AMD EPYC).", "single points in VASP (r²SCAN, HSE06), 2 runs (125 to 126 atoms): 1,625 to 3,281 s each on 32 vCPUs (AMD EPYC).", "single points of a free atom or molecule in VASP, in several spin states (r²SCAN, HSE06) (1 atoms): 47 s on 16 vCPUs (AMD EPYC)."]}